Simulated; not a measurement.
{"formula": "H5As3O10", "space_group": "P-1", "property": "surface energy and band edges", "of": {"face": "(0 1 0)", "termination": "H, with O at 0.62 Å and H at 1.98 Å beneath it as cut"}, "method": {"name": "r²SCAN+rVV10 on a slab, with HSE06 for the band edges that are marked so", "program": "dft", "known_error": "In our tests on ten faces, ionisation energies were on average 0.4 eV off in HSE06 and 0.8 in r²SCAN, and up to 1.1 and 1.7 too low (MgO), and seven faces' affinities 0.3 and 0.4 eV off on average, and up to 0.9 and 1.2; the surface energy is untested."}, "notes": ["Layers, chains or molecules can stay where the learned potential left them, with forces under the limit, so the outer atoms' moves are unsure.", "The cut isn't flat, but goes round some atoms.", "The cut breaks only hydrogen bonds, 12.1 H···O (1.64 to 1.82 Å) per nm², for the two new faces together.", "The slab is bare and stoichiometric. A learned potential (PET-OMat) chose its cut and starting positions, from which r²SCAN+rVV10 relaxed it, with its middle held. A reconstruction may have been missed.", "The remaining notes are on the crystal's structure and ground state.", "The gap in r²SCAN+rVV10 is typically 20 to 30% too narrow, by our tests."], "caution": "Some of these results are doubtful; see the notes after them.", "structure": {"cell": {"a": 4.666, "b": 5.645, "c": 7.128, "alpha": 100.49, "beta": 98.03, "gamma": 100.67}, "sites": [["H", "1a", 0, 0, 0], ["H", "2i", 0.2205, 0.6654, 0.8937], ["H", "2i", 0.439, 0.3009, 0.3293], ["As", "1f", 0.5, 0, 0.5], ["As", "2i", 0.1079, 0.2591, 0.7727], ["O", "2i", 0.0004, 0.794, 0.021], ["O", "2i", 0.1817, 0.735, 0.3979], ["O", "2i", 0.3228, 0.5515, 0.8169], ["O", "2i", 0.3341, 0.0633, 0.7229], ["O", "2i", 0.3096, 0.1986, 0.3945]], "relaxed_in": "r²SCAN+rVV10", "starting_structure": "a calculated one from the Materials Project", "slab": {"atoms": 54, "thickness_A": 16.3, "surface_cell": {"a": 4.67, "b": 7.13, "gamma": 82.0}}}, "values": {"surface_energy_J_per_m2": 0.31, "cleavage_energy_meV_per_A2": 39.0, "ionisation_energy_eV": 7.66, "electron_affinity_eV": 3.47, "ionisation_energy_hse06_eV": 8.56, "electron_affinity_hse06_eV": 3.02, "gap_at_face_eV": 4.18, "tensile_surface_stress_averaged_over_directions_N_per_m": 0.1, "outer_atoms_move_out_from_slab_middle_A": {"H": -0.61}}, "ground_state": {"method": "r²SCAN+rVV10", "program": "dft", "energy_above_hull_meV_per_atom": 0, "magnetic_order": "none"}, "notes_on_the_results": {"notes": ["Relaxing moves H atoms by up to 2.0 Å, so the values are of a face that has rearranged, and may no longer end as it was cut."]}, "run_times": {"this_property": ["The learned potential PET-OMat, first guess at the structure, which DFT may not use (18 atoms): 11 s on 4 vCPUs (AMD EPYC).", "The learned potential PET-OMat, screening and relaxations of candidate slabs, 4 runs: from 2.3 min (at most 128 atoms, 1 face) to 13 min (at most 128 atoms, 14 faces) on 16 vCPUs (AMD EPYC), summing to 29 min.", "r²SCAN+rVV10 relaxation in a fixed cell, 6 runs (cell with vacuum): from 22 s (36 atoms, 12 k-points, 10 steps) to 85 s (108 atoms, 4 k-points, 16 steps) on 16 vCPUs (AMD EPYC), summing to 4.7 min.", "r²SCAN+rVV10 single point, 12 runs: from 6 s (18 atoms, 75 k-points) to 61 s (180 atoms, 9 k-points, cell with vacuum) on 16 vCPUs (AMD EPYC), summing to 4.0 min.", "r²SCAN+rVV10 single point with band energies, 3 runs (cell with vacuum): from 32 s (54 atoms, 15 k-points, bands at 29 k-points) to 2.0 min (180 atoms, 9 k-points, bands at 17 k-points) on 16 vCPUs (AMD EPYC), summing to 3.6 min.", "r²SCAN+rVV10 single point with band energies, 2 runs (18 atoms, bands at 1 k-point): 6 s (30 k-points) and 9 s (48 k-points) on 4 vCPUs (AMD EPYC).", "HSE06 single point with band energies (18 atoms, 30 k-points, bands at 2 k-points): 14 s on 16 vCPUs (AMD EPYC).", "HSE06 single point, 3 runs (cell with vacuum): from 18 s (36 atoms, 6 k-points) to 1.8 min (108 atoms, 4 k-points) on 16 vCPUs (AMD EPYC), summing to 3.1 min.", "Together these used 12 vCPU-hours.", "These runs were for 3 cuts of its faces together."]}}